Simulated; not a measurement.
{"formula": "K2TcI2Cl4", "space_group": "C2/m", "property": "orbital make-up of the electronic states", "method": {"name": "r²SCAN+rVV10, with Löwdin's projections of the states", "program": "our DFT code", "known_error": "In our tests on 61 crystals, our DFT code and VASP agreed within 0.05 eV on a centre and 1 point on a share nine times in ten, but another choice of orbitals often changes a share by 10 to 60% of itself, and typically moves a centre by 0.1 eV, or by 0.3 for an early metal's d and 0.7 for a metal's p."}, "notes": ["Our DFT code projects the states on free atoms' orbitals, made orthogonal by Löwdin's method, and our own script averages over energy, so counts and shares are approximate.", "A shell's centre is the mean energy of the middle 80% of its filled states, over all its element's atoms, and its marks are the means around their 10% and 90% points. Its count includes its share of the bonds, so a formally empty shell has one too.", "Energies are from the valence-band top, and states are counted down to −12 eV, or −17 for K 3p, I 5p and Cl 3p. A shell may have gaps between its marks, so its centre is a mean and needn't be a level. Weight in a distant band can pull a mark far out, and the centre too.", "The shares of the highest filled and the lowest empty state are means over any states that are degenerate with them. Those within 0.3 eV can differ, since a flatter band nearby can outweigh that state.", "The rest of the states lies in shells that aren't named, such as most elements' outer s, or in no orbital, as between the atoms. Most metals' empty p shells aren't projected on, so their neighbours' counts and shares take in part of that weight.", "These states are calculated without spin–orbit coupling, which would split I 5p.", "The remaining notes are on the crystal's structure and ground state.", "Without a U, the gap in r²SCAN+rVV10 of a compound with moments on an open d shell can be several times too narrow.", "With spin–orbit coupling a gap in r²SCAN+rVV10 is usually too narrow, so it needn't be nearer the real one than the gap without.", "r²SCAN+rVV10 can choose the wrong magnetic order, or give one to a crystal that really has none."], "structure": {"cell": {"a": 12.446, "b": 7.162, "c": 7.478, "beta": 124.71}, "sites": [["K", "4i", 0.2526, 0, 0.7955], ["Tc", "2a", 0, 0, 0], ["I", "4i", 0.2609, 0, 0.3308], ["Cl", "8j", 0.0369, 0.233, 0.8164]], "relaxed_in": "r²SCAN+rVV10", "starting_structure": "a calculated one from the Alexandria database"}, "values": {"filled_shells": {"K 3p": {"electrons_per_atom": 6.0, "centre_eV": -12.38, "lower_mark_eV": -12.4, "upper_mark_eV": -12.3}, "Tc 4d": {"electrons_per_atom": 5.3, "centre_eV": -2.82, "lower_mark_eV": -4.3, "upper_mark_eV": -0.4}, "I 5p": {"electrons_per_atom": 5.3, "centre_eV": -1.04, "lower_mark_eV": -3.1, "upper_mark_eV": -0.2}, "Cl 3p": {"electrons_per_atom": 5.5, "centre_eV": -2.45, "lower_mark_eV": -4.2, "upper_mark_eV": -0.8}}, "shares_within_0.3_eV_of_the_valence_band_top_percent": {"I 5p": 72, "Cl 3p": 15, "Tc 4d": 12, "the rest": 1}, "shares_within_0.3_eV_of_the_conduction_band_bottom_percent": {"Tc 4d": 78, "Cl 3p": 13, "I 5p": 7, "the rest": 3}, "shares_of_the_highest_filled_state_percent": {"I 5p": 74, "Tc 4d": 17, "Cl 3p": 8, "the rest": 1}, "shares_of_the_lowest_empty_state_percent": {"Tc 4d": 74, "I 5p": 13, "Cl 3p": 9, "the rest": 4}}, "ground_state": {"method": "r²SCAN+rVV10", "program": "our DFT code", "energy_above_hull_meV_per_atom": 18, "magnetic_order": "antiferromagnetic"}, "notes_on_the_results": {"notes": ["The highest energy at which K 3p holds most of the states is −12.31 eV, and the next band begins 0.85 eV above that."]}, "run_times": {"this_property": ["Our DFT code, r²SCAN+rVV10 single point with density of states (18 atoms, 48 k-points, 384-point k-mesh for the density of states, spin-polarised): 1.9 min on 16 vCPUs (Intel Xeon)."]}}